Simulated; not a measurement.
{"formula": "TiAuIn", "space_group": "F-43m", "property": "lattice thermal conductivity", "of": {"temperature_K": 300}, "method": {"name": "the phonons' Boltzmann equation with three-phonon, four-phonon and isotope scattering, and wave-like tunnelling between branches, on forces from r²SCAN", "program": "The DFT code, phono3py 4.13 and FourPhonon 1.3, with our own scripts for the force constants", "known_error": "In our test of r²SCAN near 300 K on 44 crystals that are bonded in three dimensions, it lay typically 13% above single crystals' measured values and 50% above polycrystals', and one in ten was off by a factor of 2."}, "notes": ["The conductivity is a mean over directions, for the perfect lattice as it is at 0 K, whether or not that survives to this temperature.", "The force constants were fitted to the forces in 78 randomly displaced supercells, with Born charges found by perturbation theory with r²SCAN.", "The strongest bonds set the cubic forces' share, which says little of a loosely held atom.", "The carriers' medians are weighted by the heat that each mode carries, and that of the free path needn't be the product of the other two. These medians follow whichever modes still carry the heat, so more scattering can raise them.", "Branches are counted from the lowest at each wavevector.", "The phonons' mesh has 4,913 wavevectors, and a listed mode's share of the heat is that of all its equivalent wavevectors together. The modes nearest Γ also stand for the longer waves that the mesh misses, so their shares, and those of the lowest frequencies, depend on the mesh.", "Tunnelling between branches is in the conductivity, and is left out of the shares of the heat and of the medians.", "The grains' walls are taken to scatter every phonon.", "The crystal is taken as perfectly ordered, and any mixing of its elements on one kind of site, as in a solid solution, would usually lower the conductivity, and greatly if their masses differ widely.", "Wavevectors q are in the reciprocal axes of the conventional cell.", "The values leave out spin–orbit coupling.", "The remaining notes are on the crystal's structure and ground state.", "In an intermetallic compound, boride, carbide or silicide of a transition metal, the gap in r²SCAN can be too wide as well as too narrow."], "caution": "The crystal's structure or ground state is in some doubt; see the notes after the results.", "structure": {"cell": {"a": 6.29}, "sites": [["Ti", "4a", 0, 0, 0], ["Au", "4c", 0.25, 0.25, 0.25], ["In", "4b", 0.5, 0.5, 0.5]], "relaxed_in": "r²SCAN", "starting_structure": "a calculated one from the Alexandria database"}, "values": {"conductivity_W_per_m_K": 13, "isotopically_pure_conductivity_W_per_m_K": 13, "conductivity_in_100_nm_grains_W_per_m_K": 5.5, "frequency_below_which_heat_is_carried_in_100_nm_grains_cm-1": {"50%": 61, "90%": 142}, "percent_of_heat_by_the_lowest_three_branches_in_100_nm_grains": 87, "lattice_thermal_diffusivity_mm2_per_s": 6.9, "isochoric_heat_capacity_MJ_per_m3_K": 1.9, "heat_carriers": {"median_free_path_nm": 150, "median_speed_km_per_s": 2.2, "median_lifetime_ps": 60, "percent_of_heat_capacity_that_carries_half_the_heat": 0.86}, "frequency_below_which_heat_is_carried_cm-1": {"50%": 40, "90%": 95}, "percent_of_heat_by_frequency_cm-1": {"0 to 40": 49, "40 to 60": 22, "60 to 80": 14, "80 to 100": 5, "100 to 120": 3, "120 to 140": 1, "over 140": 4}, "percent_of_heat_by_branch": {"1": 27, "2": 23, "3": 44, "4": 2, "5": 0, "6": 1, "7 to 9": 2}, "modes_that_carry_the_most_heat": [{"branch": 3, "at": "q = (1/17, 1/17, 1/17)", "equivalent_wavevectors": 8, "frequency_cm-1": 24, "speed_km_per_s": 4.4, "lifetime_ps": 400, "percent_of_heat": 11.5}, {"branch": 3, "at": "q = (2/17, 0, 0)", "equivalent_wavevectors": 6, "frequency_cm-1": 26, "speed_km_per_s": 4.0, "lifetime_ps": 330, "percent_of_heat": 5.7}, {"branch": 3, "at": "q = (3/17, 1/17, 1/17)", "equivalent_wavevectors": 24, "frequency_cm-1": 44, "speed_km_per_s": 4.0, "lifetime_ps": 62, "percent_of_heat": 3.2}, {"branch": 3, "at": "q = (2/17, 2/17, 0)", "equivalent_wavevectors": 12, "frequency_cm-1": 38, "speed_km_per_s": 4.1, "lifetime_ps": 99, "percent_of_heat": 2.9}, {"branch": 2, "at": "q = (3/17, 1/17, 1/17)", "equivalent_wavevectors": 24, "frequency_cm-1": 24, "speed_km_per_s": 2.2, "lifetime_ps": 160, "percent_of_heat": 2.6}, {"branch": 1, "at": "q = (3/17, 1/17, 1/17)", "equivalent_wavevectors": 24, "frequency_cm-1": 22, "speed_km_per_s": 2.2, "lifetime_ps": 160, "percent_of_heat": 2.5}, {"branch": 2, "at": "q = (2/17, 2/17, 0)", "equivalent_wavevectors": 12, "frequency_cm-1": 21, "speed_km_per_s": 2.3, "lifetime_ps": 210, "percent_of_heat": 2.0}, {"branch": 3, "at": "q = (5/17, 3/17, 1/17)", "equivalent_wavevectors": 48, "frequency_cm-1": 73, "speed_km_per_s": 3.2, "lifetime_ps": 32, "percent_of_heat": 1.8}], "heat_capacity_weighted_anharmonic_linewidth_percent_of_frequency": 0.81, "cubic_forces_at_classical_thermal_displacements_percent_of_harmonic": 17, "four_phonon_percent_of_heat_carrying_phonons_scattering": 7, "tunnelling_percent_of_conductivity": 1}, "ground_state": {"method": "r²SCAN", "program": "dft", "energy_above_hull_meV_per_atom": 4, "magnetic_order": "none"}, "notes_on_the_results": {"notes": ["The conductivity would be 8% higher without four-phonon scattering, and 3% lower in the relaxation-time approximation.", "Our own correction for the longest sound waves, which phono3py's mesh samples poorly, gives 12% of the conductivity.", "By the fitted force constants, the lowest optical mode at Γ is 165 cm⁻¹, with 67% of its kinetic energy on In and 32% on Au; and the lowest mode of the waves that double the cell, at L, is 65 cm⁻¹, moving the atoms mostly across the wavevector, with 66% of its kinetic energy on Au and 30% on In. A mode can be low because its atoms are heavy, so these shares needn't show which atom is held most loosely.", "A separate calculation of its harmonic spectrum, by frozen waves, found no imaginary mode at its own wavevectors.", "The remaining notes are on the crystal's structure and ground state.", "Learned potentials relaxed some other structures of this formula and put them higher, and DFT didn't calculate them, so one may still be lower."]}, "run_times": {"this_property": ["Drawing of randomly displaced supercells: 1 s on 4 vCPUs (AMD EPYC).", "r²SCAN single point, 74 runs: from 10 s (18 atoms, 18 k-points) to 40 s (27 atoms, 16 k-points) on 4 vCPUs, summing to 27 min.", "r²SCAN single point, 8 runs (30 atoms): from 11 s to 23 s (both of those: 16 k-points) on 16 vCPUs (AMD EPYC), summing to 2.3 min.", "r²SCAN DFPT permittivity and Born charges with their ground state (3 atoms, 7×7×7 k-mesh, further k-points of its own for the field's response): 10 s on 4 vCPUs (AMD EPYC).", "phono3py and FourPhonon, phonon Boltzmann transport with three-phonon scattering and randomly sampled four-phonon processes, after a fit of force constants to given forces (3 atoms, 4,913 three-phonon q-points): 93 s on 16 vCPUs (AMD EPYC).", "Together these used 2.8 vCPU-hours."]}}